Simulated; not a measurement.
{"formula": "Bi2I4O13", "space_group": "P2_12_12_1", "property": "a calculation that gave no result", "of": "relaxed structure and ground state", "method": {"name": "HSE06", "program": "VASP 6.6.1", "in_general": "The crystal is relaxed with density functional theory in VASP, a plane-wave PAW code, using HSE06, a hybrid functional with a quarter of exact exchange at short range, with spin. DFT starts from a learned potential's guess (PET-MAD or PET-OMat) where that lies near the starting structure, and from the starting structure too where the guess goes far. A few collinear magnetic orders are tried wherever a moment survives, and the relaxation keeps the starting symmetry unless such an order lowers it. All this is at 0 K, for perfectly ordered crystals, without zero-point energy, spin–orbit coupling, a Hubbard U or long-range dispersion forces. VASP gives the energies, forces and stresses, and our own optimiser moves the atoms and the cell, with the stress corrected for the finite cutoff."}, "notes": ["Its times may leave out other runs that it had begun."], "structure": {"relaxed_in": null, "starting_structure": "a measured one from the Crystallography Open Database", "before_relaxation": {"space_group": "P2_12_12_1", "cell": {"a": 5.683, "b": 12.394, "c": 16.849}, "sites": [["Bi", "4a", 0.216, 0.1559, 0.175], ["Bi", "4a", 0.2277, 0.5123, 0.2027], ["I", "4a", 0.0604, 0.1405, 0.97], ["I", "4a", 0.1202, 0.547, 0.9276], ["I", "4a", 0.1887, 0.8279, 0.2353], ["I", "4a", 0.236, 0.8325, 0.9115], ["O", "4a", 0.0286, 0.0683, 0.3987], ["O", "4a", 0.0369, 0.5066, 0.5579], ["O", "4a", 0.0416, 0.632, 0.4238], ["O", "4a", 0.0634, 0.1642, 0.5576], ["O", "4a", 0.0818, 0.537, 0.8196], ["O", "4a", 0.0861, 0.9418, 0.5498], ["O", "4a", 0.0867, 0.3312, 0.2025], ["O", "4a", 0.0867, 0.8439, 0.8164], ["O", "4a", 0.0963, 0.2881, 0.3918], ["O", "4a", 0.0968, 0.9816, 0.2249], ["O", "4a", 0.1012, 0.1552, 0.8149], ["O", "4a", 0.1296, 0.6646, 0.2623], ["O", "4a", 0.1964, 0.7158, 0.5593]]}}, "notes_on_the_results": {"notes": ["The cell is over our size limit for HSE06 in VASP, which counts its volume, electrons and k-points."]}, "run_times": {"this_calculation": ["The learned potential PET-MAD, first guess at the structure, which DFT may not use (76 atoms): 23 s on 4 vCPUs (AMD EPYC).", "VASP, r²SCAN single point, 2 runs (76 atoms): 26 min (6 k-points, spin-polarised, light settings) and 92 min (20 k-points) on 16 vCPUs (Intel Xeon).", "The learned potential PET-OMat, finite-difference Hessian to precondition DFT's relaxation (76 atoms): 50 s on 4 vCPUs (Intel Xeon).", "VASP, r²SCAN relaxation (76 atoms, 6 k-points, 6 steps): 95 min on 16 vCPUs (Intel Xeon).", "Together these used 57 vCPU-hours."]}}